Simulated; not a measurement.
{"formula": "Mg2CdSe3", "space_group": "Cc", "property": "point defect", "of": {"defect": "N on Se's site", "site": ["Se", "4a", 0.373, 0.2552, 0.6287]}, "method": {"name": "HSE06 supercell at one k-point, with the atoms held where r²SCAN+rVV10 left them after a search in PBEsol, and corrected for its size", "program": "VASP 6.6.1, with our DFT code for the band gap and the permittivities, and pydefect 0.10.1 for the correction", "known_error": "Only two deep acceptors' levels were checked, which were 0.06 and 0.13 eV deeper than measured; it binds localised holes less deeply than our study in r²SCAN, by up to 2 eV in the widest gaps."}, "notes": ["VASP then ran HSE06 on six of the defect's structures and on the perfect cell, with the atoms held. Those are the states that were stable in r²SCAN or might become so, and the hybrid hasn't tested any other charge. The valence-band top is the perfect cell's highest level, moved by r²SCAN's step from its k-point to the true top, and the gap of 2.9 eV is HSE06's by our DFT code.", "Only the nearest neighbours are listed, so longer bonds may be left out.", "The remaining notes are on the crystal's structure and ground state.", "The gap in r²SCAN+rVV10 is typically 20 to 30% too narrow, by our tests."], "caution": "Some of these results are doubtful; see the notes after them.", "structure": {"cell": {"a": 7.327, "b": 12.691, "c": 7.33, "beta": 109.48}, "sites": [["Mg", "4a", 0, 0.0828, 0], ["Mg", "4a", 0.0017, 0.2488, 0.5], ["Cd", "4a", 0.0019, 0.415, 0.001], ["Se", "4a", 0.3707, 0.0874, 0.1184], ["Se", "4a", 0.373, 0.2552, 0.6287], ["Se", "4a", 0.385, 0.4168, 0.129]], "relaxed_in": "r²SCAN+rVV10", "starting_structure": "a calculated one from the Alexandria database"}, "values": {"host_band_gap_eV": 2.88, "stable_charges": [2, 1, -1], "transition_levels": [{"charges": "+2/+1", "above_valence_band_eV": 0.04, "below_conduction_band_eV": 2.85}, {"charges": "+1/-1", "above_valence_band_eV": 0.58, "below_conduction_band_eV": 2.3}]}, "ground_state": {"method": "r²SCAN+rVV10", "program": "our DFT code", "energy_above_hull_meV_per_atom": 17, "magnetic_order": "none"}, "notes_on_the_results": {"notes": ["Charges from +3 to −1 were calculated, in a supercell of 48 atoms whose images lie 11.2 Å apart. There, at one mean-value k-point, away from Γ, VASP relaxed 21 defect structures with PBEsol, and then, with r²SCAN+rVV10, the best at each charge that the defect held. A relaxation stops, often at its first step in the second functional, once it is predicted to gain under 4 meV more in the first or 8 meV in the second, and that gain is counted. One that runs out of steps may have up to 50 meV left. The size correction (after Kumagai and Oba) uses a static permittivity of 7.5. Of three sites it is on the one that is lowest at a charge of −1, by 0.02 and 0.22 eV in PBEsol. Its other charges were started only there, and on another site its levels may differ.", "As the Fermi level rises through the gap, the defect's charge goes from +2 to +1, then −1. (+2/+1) lies 0.04 eV above the valence-band top and 2.85 eV below the conduction-band bottom. (+1/−1) lies 0.58 eV above the valence-band top and 2.30 eV below the conduction-band bottom. It takes more than one electron at once (negative U), and there the charge 0 lies 0.11 eV higher.", "Counting from the valence-band top, the study from r²SCAN+rVV10's energies, in the same gap, has (+2/+1) at 0.04 eV; (+1/0) unsettled at 0.06 eV; (0/−1) at 0.75 eV. That study's energy at a charge of 0 isn't plain r²SCAN's, whose self-interaction tends to spread a carrier. The trapped hole's energy is taken from its orbital, as calculated in the same structure without that carrier.", "At a charge of −1, it has 3 Mg at 2.02 Å and 1 Cd at 2.20 Å, where Se had 3 Mg at 2.57 Å and 1 Cd at 2.65 Å. At a charge of +1, it has 1 Se at 1.98 Å and 3 Mg at 2.09 Å, where Se had 3 Mg at 2.57 Å and 1 Cd at 2.65 Å (of which 1 Cd is now 4.37 Å away), and lies 1.1 Å off the site, and one Se atom has moved 1.3 Å towards the defect's site. At a charge of +2, with one unpaired electron and 84% of the atoms' spin on one Se and one N, it has 1 Se at 1.86 Å and 3 Mg at 2.16 Å, where Se had 3 Mg at 2.57 Å and 1 Cd at 2.65 Å (of which 1 Cd is now 4.42 Å away), and lies 1.1 Å off the site, and one Se atom has moved 1.5 Å towards the defect's site.", "With self-interaction taken out, the study in r²SCAN traps a hole 0.75 eV from the valence-band top, at a charge of 0. Methods can differ by half an eV or more on such a carrier, even on one structure.", "That near the valence-band top, and at so high a charge, (+2/+1) may not lie in the gap at all, given the error of the correction for the cell's size.", "HSE06 often makes so wide a gap too narrow, by a few tenths of an eV or, in the widest, by over 2 eV, so levels may lie further from one edge or both than is given, and one just inside the true gap may be missed."]}, "run_times": {"this_property": ["Our DFT code, r²SCAN single point, 2 runs (12 atoms): 19 s (36 k-points) and 56 s (5×5×5 k-mesh) on 4 vCPUs (Intel Xeon).", "Our DFT code, r²SCAN single point with band energies, 2 runs (12 atoms, 36 k-points): 28 s (bands at 13 k-points) and 73 s (bands at 78 k-points) on 4 vCPUs (Intel Xeon).", "Our DFT code, HSE06 single point with band energies (12 atoms, 36 k-points, bands at 1 k-point): 2.1 min on 16 vCPUs (AMD EPYC).", "Our DFT code, r²SCAN single point with band energies (12 atoms, 4×4×4 k-mesh, bands at 4 k-points): 20 s on 4 vCPUs (AMD EPYC).", "Our DFT code, r²SCAN DFPT Γ-point phonons, permittivity and Born charges with their ground state (12 atoms, 60 k-points, further k-points of its own for the field's response): 1.8 min on 16 vCPUs (AMD EPYC).", "pydefect, finite-size charge corrections, 35 runs: 2 to 3 s each on 4 vCPUs (AMD EPYC), summing to 89 s.", "Its runs, timed or not, include those on the perfect crystal, and the semilocal search for the defect's structures."]}}